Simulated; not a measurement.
{"fragment": "Al(CH3CH(CH2)CH3)Cl", "formula": "AlC4H9Cl", "abbreviations": {"CH3CH(CH2)CH3": "isobutyl, C4H9"}, "face": "RuAl(110)", "about": "Part of a network of reactions for the thermal atomic layer deposition of RuAl on itself. The slab was cut from the crystal at rev-vdW-DF2's lattice (a = 2.993 Å), and is 6.3 Å thick, with its lowest 50% of atoms held and Al and Ru outermost. In rev-vdW-DF2 its surface energy is 42% above that of the lowest face that was tried, (100), at chemical potentials midway between those of the film's equilibria with its two neighbouring solids. In rev-vdW-DF2's tests of this slab with Cl, CO and an adatom, a finer k-mesh than the energies' moved an energy of adsorption by up to 0.007 eV (0.4%), a wider cell (where the site was the same) by 0.01 eV (0.6%), and more held layers by 0.05 eV (2.7%), where the percentages are of those energies' mean size. The clean slab has no moment in rev-vdW-DF2, but r²SCAN+rVV10 has a magnetic state that is 1 meV an atom lower, which isn't used.", "method": "Plane-wave PAW DFT. rev-vdW-DF2 made the structures and vibrations, from starts that learned potentials proposed, and r²SCAN+rVV10, optB88-vdW and RPBE are single points on those structures. optB88-vdW is close kin to rev-vdW-DF2, so their agreement shows little, and RPBE has no dispersion, so it binds large fragments too weakly. A star marks what is adsorbed. Each fragment is alone in its cell on a clean face, where a film that grows is crowded and rough. Energies are electronic, with no zero-point energy unless they say so. The slab is Al32Ru32, with its lowest 32 atoms held, in a cell of 1.01 nm² by 25 Å, with a dipole correction. Its k-mesh is 2×2 shifted for structures and 3×3 for energies, which are extrapolated from a Gaussian smearing of 0.2 eV. Each energy had a search for lower electronic states. rev-vdW-DF2's also tested for a magnet, and the other methods have spin only where it found one. Free molecules and solids were relaxed in rev-vdW-DF2 too, in cells and meshes of their own, and each method has one cutoff for them and the slab. Atoms count as bonded within 1.22 times the sum of their covalent radii plus 0.1 Å, and hollows of different stacking aren't told apart. Wavenumbers are with the slab held still, so by the reduced mass the stretch of a bond to one of its atoms is too low, by up to about half where that atom is much the lighter.", "search": "The learned potential PET-MAD relaxed 112 starts, which were made by docking it at random sites. It then tried 96 changes to the lowest. Another learned potential relaxed 144 more starts. DFT relaxed 5 of the proposed structures.", "known_errors": ["Against 9 binding energies of H, O and small molecules on Ru, Rh and Ir, derived from measurements, the mean absolute error was 0.33 eV (29% of the mean size) in rev-vdW-DF2, 0.49 (43%) in r²SCAN+rVV10, 0.33 (29%) in optB88-vdW and 0.29 (25%) in RPBE. In rev-vdW-DF2, all of them were too strong. RPBE's error is mostly that of NH₃ and two alkanes, which it binds too weakly or not at all. In rev-vdW-DF2, 7 differences between them of over 0.2 eV (0.61 on average) were 25% off, and 100% had the right sign. So rev-vdW-DF2 missed our pass mark (0.2 eV and 25%, with differences under 50% off and 85% right in sign). Trends between faces are barely tested. No measured case had a halogen, a precursor or a large ligand, or was on Mo or a compound.", "In all 26 whole reactions that were checked against tabulated enthalpies (of metal halides, carbonyls and RuO₄), all four methods put the way from the gaseous precursor to the film too far uphill, by a mean 1.6 to 1.9 eV a molecule (47% to 57% of the mean size). Their spread doesn't show this error, and how it's shared among the steps is unknown.", "A random 75 early fragments were searched again, about three times as hard and from another seed. In rev-vdW-DF2 that found a state over 0.1 eV lower (3% of a mean formation energy) in 6 of them, by at most 0.8 eV. The larger ones among them had had about 50 to 65 starts on PET-MAD, where later ones have 112."], "first_starts_that_became_something_else_on_PET-MAD": {"Al(CH3CH(CH2)CH3)* + Cl*": 27, "AlCl* + CH3CH(CH2)CH3*": 3}, "formation_energy_eV": {"reaction": "Al(solid) + 4 CH4(g) + HCl(g) → Al(CH3CH(CH2)CH3)Cl* + 4 H2(g)", "rev-vdW-DF2": -0.64, "r²SCAN+rVV10": -0.58, "optB88-vdW": -0.83, "RPBE": 1.17, "range": "2.00 eV, 248% of their mean size (0.25 eV without RPBE)", "signs": "differ, but only by RPBE's"}, "in_rev-vdW-DF2": {"bonded": "Al to 1 Al and 2 Ru; Cl to 1 Ru", "bonds_to_the_slab_Å": {"Al1–Ru(s)": [2.44, 2.73], "Al1–Al(s)": [2.73], "Cl15–Ru(s)": [2.59]}, "own_bonds_Å": {"Al1–C2": 2.01, "C2–C5": 1.53, "C5–H6": 1.15, "C5–C7": 1.53, "C5–C11": 1.53, "Al1–Cl15": 2.25}, "bader_charge_e": 0.48, "bader_charges_e": {"Al1": 1.88, "C2": -0.64, "C5": 0.07, "C7": 0.01, "C11": 0.03, "Cl15": -0.74}, "work_function_eV": {"clean": 4.91, "with_it": 4.56}, "d_band_centre_of_the_bonded_atoms_when_clean_eV": -0.83, "largest_move_of_a_slab_atom_Å": 0.18, "wavenumbers_cm-1": "41 52 57 72 92 117 137 157 202 219 230 263 340 366 388 428 600 644 797 880 930 939 978 1036 1109 1138 1155 1219 1247 1339 1358 1381 1416 1428 1439 1442 2346 2879 2910 2924 2954 2959 2990 2995 3003", "poses_and_their_eV_above_it_on_the_structures_mesh": [["Al to 1 Al and 2 Ru; Cl to 1 Ru", 0.0], ["Al to 1 Al and 2 Ru; Cl to 1 Ru", 0.03], ["Al to 1 Al and 2 Ru; Cl to 1 Ru", 0.06]], "structure_Å": "Al1 0.00 0.00 2.04; C2 0.63 -1.32 3.41; H3 -0.21 -2.02 3.54; H4 0.75 -0.78 4.37; C5 1.93 -2.09 3.11; H6 1.91 -2.42 2.01; C7 3.17 -1.21 3.29; H8 3.22 -0.83 4.33; H9 3.15 -0.33 2.62; H10 4.09 -1.78 3.09; C11 2.03 -3.38 3.92; H12 2.95 -3.94 3.67; H13 2.04 -3.16 5.00; H14 1.17 -4.04 3.72; Cl15 0.41 2.11 2.68; Al(s) 1.53 -0.64 -0.13; Ru(s) 0.73 1.82 0.13; Ru(s) -1.11 -0.71 -0.02"}, "run_times": ["a search for a fragment's poses with the learned potential PET-MAD (79 atoms): 514 s on 16 vCPUs (AMD EPYC).", "relaxations with a learned potential, and not DFT (79 atoms): 36 s on one shared H100.", "rev-vdW-DF2 relaxation of a slab, 6 runs (64 to 79 atoms): 22 to 400 s each on 16 vCPUs (AMD EPYC, Intel Xeon).", "rev-vdW-DF2 single point on a slab, with a search for lower electronic states, 3 runs (64 to 79 atoms): 15 to 615 s each on 16 vCPUs (AMD EPYC, Intel Xeon).", "r²SCAN+rVV10 single point on a slab, with a search for lower electronic states, 2 runs (64 to 79 atoms): 202 to 236 s each on 16 vCPUs (Intel Xeon).", "optB88-vdW single point on a slab, with a search for lower electronic states, 2 runs (64 to 79 atoms): 29 to 77 s each on 16 vCPUs (AMD EPYC, Intel Xeon).", "RPBE single point on a slab, with a search for lower electronic states, 2 runs (64 to 79 atoms): 24 to 36 s each on 16 vCPUs (AMD EPYC, Intel Xeon).", "rev-vdW-DF2 force constants of an adsorbate by finite differences in the DFT code, 3 runs (79 atoms): 544 to 1,231 s each on 16 vCPUs (Intel Xeon)."]}